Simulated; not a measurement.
{"formula": "Sb2AsS4Cl", "space_group": "C2/m", "property": "relaxed structure and formation energy", "method": {"name": "r²SCAN+rVV10", "program": "dft", "known_error": "On layered crystals in our tests, it missed measured formation enthalpies by 0.08 eV per atom and volumes by 1.9% on average. Its competing phases and elements may have used any of our builds. Put on one zero, their energies agreed within 0.13 meV per atom in nine of ten, but about one magnetic run in fifty ended in another state."}, "notes": ["A learned potential took the relaxation's first steps, and DFT finished it. No distortion of lower symmetry was looked for, except any that an order of spins or orbitals brings, so the crystal may be unstable against one.", "The values with spin–orbit coupling rest on a further run, with no atom moved. All the others leave it out.", "The hull is built from a list of measured and predicted phases of these elements, in the same method. Most of those were relaxed by a learned potential and then loosely by DFT, which in a few left the potential's cell as it was.", "A label such as Sb1 counts that element's sites, in the structure's order.", "Our list of phases has no other structure of this formula, so none was compared.", "Without spin–orbit coupling, a narrow gap in r²SCAN+rVV10 of a compound of Sb, Te, Hg or Tl can be too wide as well as too narrow."], "structure": {"cell": {"a": 20.111, "b": 3.768, "c": 11.553, "beta": 119.38}, "sites": [["Sb", "4i", 0.0429, 0, 0.2686], ["Sb", "4i", 0.2967, 0, 0.4049], ["As", "4i", 0.3389, 0, 0.0629], ["S", "4i", 0.0979, 0, 0.5159], ["S", "4i", 0.2028, 0, 0.8511], ["S", "4i", 0.3196, 0, 0.635], ["S", "4i", 0.4611, 0, 0.2843], ["Cl", "4i", 0.1039, 0, 0.035]], "relaxed_in": "r²SCAN+rVV10", "before_relaxation": {"source": "a calculated one from the Open Quantum Materials Database", "space_group": "C2/m", "cell": {"a": 20.353, "b": 3.801, "c": 11.839, "beta": 119.77}, "sites": [["Sb", "4i", 0.0429, 0, 0.2713], ["Sb", "4i", 0.2964, 0, 0.4077], ["As", "4i", 0.3377, 0, 0.0618], ["S", "4i", 0.0986, 0, 0.5155], ["S", "4i", 0.2045, 0, 0.8535], ["S", "4i", 0.3201, 0, 0.6343], ["S", "4i", 0.4612, 0, 0.2841], ["Cl", "4i", 0.1042, 0, 0.029]]}}, "values": {"formation_energy_eV_per_atom": -0.36, "energy_above_hull_meV_per_atom": 50, "cohesive_energy_eV_per_atom": 3.14, "band_gap_eV": 1.1, "gap_is_direct": false, "least_direct_gap_eV": 1.26, "density_g_per_cm3": 4.2, "volume_Å3_per_atom": 23.84, "magnetic_order": "none", "formation_energy_with_spin_orbit_eV_per_atom": -0.353, "band_gap_with_spin_orbit_eV": 1.08, "least_direct_gap_with_spin_orbit_eV": 1.25, "dimensions_of_bonding": 2, "is_polar": false, "nearest_neighbours_Å": {"As–S": 2.46, "Sb–S": 2.46, "As–Cl": 2.73}, "neighbours": {"Sb1": "5 S (1 at 2.51, 2 at 2.57 and 2 at 3.07 Å) and 1 Cl at 3.29 Å [1 more Cl at 3.47 Å]", "Sb2": "5 S (1 at 2.46, 2 at 2.64 and 2 at 2.86 Å)", "As": "4 S (2 at 2.46, 1 at 2.53 and 1 at 2.63 Å) and 2 Cl at 2.73 Å [AsS₄Cl₂ octahedron, angles 86 to 100°]", "S1": "3 Sb (1 at 2.51 and 2 at 2.64 Å)", "S2": "3 As (2 at 2.46 and 1 at 2.63 Å)", "S3": "5 Sb (1 at 2.46, 2 at 2.86 and 2 at 3.07 Å)", "S4": "1 As at 2.53 Å and 2 Sb at 2.57 Å", "Cl": "2 As at 2.73 Å (87° apart) and 1 Sb at 3.29 Å"}, "shortest_distances_of_other_pairs_Å": {"Sb–Sb": 3.77}, "lowest_mixture_of_other_formulas": [{"formula": "SbSCl", "space_group": "Pnma", "share_of_atoms": 0.375, "formation_energy_eV_per_atom": -0.685, "structure_is_by_analogy": true}, {"formula": "As2S3", "space_group": "P2_1/c", "share_of_atoms": 0.312, "formation_energy_eV_per_atom": -0.172, "structure_is_from": "the Materials Project"}, {"formula": "Sb2S3", "space_group": "Pnma", "share_of_atoms": 0.312, "formation_energy_eV_per_atom": -0.319, "structure_is_from": "the Materials Project"}], "energy_above_that_mixture_meV_per_atom": 50}, "notes_on_the_results": {"notes": ["Through its 5 S and 1 Cl, Sb1 shares edges with 5 Sb and 2 As, and corners with 2 Sb (Sb–S–Sb 170°). Through its 5 S, Sb2 shares edges with 7 Sb, and corners with 2 Sb (Sb–S–Sb 170°). Through its 4 S and 2 Cl, As shares edges with 2 Sb and 4 As.", "The strongest bonds, judged by their lengths, form layers, and the shortest contact between those is S–S at 3.38 Å.", "The formation energy is relative to rhombohedral Sb, grey As, orthorhombic S₈ and Cl₂ molecules.", "No moments survive from a start with parallel spins.", "The band gap is indirect, from a point near k = (0.28, 0, −0.44) to a point near k = (0.89, 0, −0.22). At their nearest, the two edges' k-points lie 0.27 Å⁻¹ apart. The least direct gap lies at the zone-boundary point k = (1, 0, 0). Here k is in the reciprocal axes of the conventional cell."]}, "run_times": {"relaxation_and_ground_state": ["The learned potential PET-MAD, first guess at the structure, which DFT may not use (16 atoms): 17 s on 4 vCPUs (Intel Xeon).", "r²SCAN+rVV10 single point, 2 runs (16 atoms, 24 k-points): 17 s and 33 s (spin-polarised) on 4 vCPUs (Intel Xeon).", "r²SCAN+rVV10 relaxation, 2 runs (16 atoms): 19 s (120 k-points, 2 steps) and 23 s (24 k-points, 11 steps) on 16 vCPUs (Intel Xeon).", "r²SCAN+rVV10 single point with band energies, 3 runs (16 atoms, 24 k-points): from 8 s (bands at 33 k-points) to 9 s (bands at 64 k-points) on 16 vCPUs, summing to 25 s.", "r²SCAN+rVV10+SOC single point with band energies (16 atoms, 24 k-points, bands at 13 k-points): 24 s on 16 vCPUs (Intel Xeon).", "Together these used 29 vCPU-minutes."]}}